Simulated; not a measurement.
{"formula": "ZrNiSi", "space_group": "Pnma", "property": "optical response and colour of a metal", "method": {"name": "r²SCAN", "program": "dft", "known_error": "In our tests on 21 metals, its reflectance near 633 nm missed the measured one by 4 percentage points in the median, but by 19 to 28 in copper, TiN and AuAl₂, and in an earlier test by 38 in VN."}, "notes": ["The spectrum is that of independent particles, without local fields or spin–orbit coupling. The free electrons' damping isn't calculated, but taken as 0.1 eV. The transitions between bands are smeared by 0.1 eV, and their lifetimes, which would smooth peaks and dips, are left out.", "A reflectance is a flat surface's at normal incidence, and the colour is that of its mirror reflection in daylight. They and ε are means over polarisations. The film is free-standing and has that mean ε, and the sunlight is AM1.5G. The sphere is far smaller than the wavelength, and a value for a range is a mean over photon energy."], "caution": "Some of these results are doubtful; see the notes after them.", "values": {"unscreened_plasma_energy_of_free_electrons_eV": null, "polarisation_of_plasmon_and_onset": "none, as they are those of the mean ε", "lowest_plasmon_eV": null, "interband_onset_eV": null, "reflectance_percent": {"450 nm": 49, "550 nm": 48, "633 nm": 51, "650 nm": 51}, "permittivity_at_633_nm": {"ε1": 4.0, "ε2": 22}, "interband_ε2": {"0.5 eV": 29, "0.75 eV": 42, "1 eV": 40, "1.25 eV": 34, "1.5 eV": 28, "2 eV": 21, "3 eV": 14, "5 eV": 9.2}, "colour_CIELAB": {"L*": 75, "a*": 3, "b*": 0, "C*": 3}, "sunlight_absorbed_by_an_opaque_piece_percent": 46, "daylight_through_a_10_nm_film_percent": 24, "width_of_hyperbolic_range_eV": 0.0, "absorption_of_a_small_sphere_in_water_um2_per_um3": {"400 to 700 nm": 13, "700 to 1350 nm": 4.2}, "mean_interband_ε2_from_800_to_2500_nm": 36}, "structure": {"cell": {"a": 6.467, "b": 3.799, "c": 7.252}, "sites": [["Zr", "4c", 0.0152, 0.25, 0.187], ["Ni", "4c", 0.1396, 0.25, 0.5613], ["Si", "4c", 0.2747, 0.25, 0.8885]], "relaxed_in": "r²SCAN", "starting_structure": "a calculated one from the Materials Project"}, "ground_state": {"method": "r²SCAN", "program": "dft", "energy_above_hull_meV_per_atom": 0, "magnetic_order": "none"}, "notes_on_the_results": {"notes": ["In this method it is a semimetal, whose few free carriers depend on how the Fermi level is smeared. Their plasma energy comes out about 1.3 eV (1.1 along a, 1.4 along b and 1.3 along c), which is too rough to count as a value, and the plasmon gets none either.", "Up to 8 eV, the mean ε₂ of the transitions between bands has a local peak of 41 at 0.8 eV. It is already over 1 at 0.3 eV, the lowest energy that is looked at, so no onset is given.", "At 633 nm, by axis, ε is 4.1 + 16i along a, 4.0 + 20i along b and 3.7 + 30i along c. Depending on the polarisation, it reflects 46% along a, 51% along b and 58% along c, a contrast of 12 points.", "The absorption of a small sphere of it in water has no strong, clear peak between 0.5 and 5 eV, but rises to 43 μm² per μm³ by 5 eV. The sphere's plasmon needs ε₁ near −3.5 and a small ε₂.", "From 5.65 eV to 7.34 eV, ε₁ is negative for one polarisation and positive for another, and that is the widest of several such stretches. But to count as hyperbolic it has to be larger in size than ε₂ in both, and no such range is 0.05 eV wide. Within that stretch it comes nearest at 6.68 eV, where ε is −0.07 + 6.7i along a, −1.9 + 8.4i along b and 1.1 + 7.6i along c.", "The remaining notes are on the crystal's structure and ground state.", "Learned potentials relaxed some other structures of this formula and put them higher, and DFT didn't calculate them, so one may still be lower."]}, "run_times": {"this_property": ["r²SCAN single point with independent-particle optics (12 atoms, 320 k-points, 95 empty bands): 67 min on 4 vCPUs (AMD EPYC)."]}}